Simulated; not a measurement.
{"formula": "GaAs", "space_group": "F-43m", "property": "point defect", "of": {"defect": "interstitial Ag"}, "method": {"name": "r²SCAN supercell at one k-point, searched from several starting structures in PBEsol, corrected for its size, and set against HSE06's band edges, with the energies of the states that are stable or nearly so from a larger supercell of 128 atoms", "program": "VASP 6.6.1, with our DFT code for the band edges and the permittivity, and pydefect 0.10.1 for the correction", "known_error": "Twenty-nine levels of Ti to Cu, nearly all in tetrahedral semiconductors, were 0.2 eV from measured ones on average, but both in gaps of over 3.5 eV were 0.8 too high; formation energies were 0.5 eV off for Schottky and Frenkel pairs, nearly all in halides, and a like calculation of neutral oxygen vacancies was 0.8 eV off; those tests had no larger supercell and no 4d or 5d guest."}, "notes": ["Where Ag has a partly filled d or f shell, its levels are less sure, since r²SCAN misplaces such a shell.", "Only its likeliest places were calculated, so a lower one may have been missed. Only the nearest neighbours are listed, so longer bonds may be left out."], "caution": "Some of these results are doubtful; see the notes after them.", "values": {"host_band_gap_eV": 1.35, "stable_charges": [1, 0], "transition_levels": [{"charges": "+1/0", "above_valence_band_eV": 1.35, "below_conduction_band_eV": 0.01, "kind": "shallow donor"}], "formation_energy_with_fermi_level_at_valence_band_top_eV": {"+1": 1.5, "0": 2.85}, "formation_energy_with_fermi_level_in_mid_gap_eV": 2.18, "growth_for_these_energies": {"favours_the_defect": "most", "chemical_potentials_from_elements_at_0_K_eV": {"Ag": 0.0}, "in_equilibrium_with": ["elemental Ag"]}}, "structure": {"cell": {"a": 5.666}, "sites": [["Ga", "4a", 0, 0, 0], ["As", "4c", 0.25, 0.25, 0.25]], "relaxed_in": "r²SCAN", "starting_structure": "a measured one from the Crystallography Open Database"}, "ground_state": {"method": "r²SCAN", "program": "our DFT code", "energy_above_hull_meV_per_atom": 0, "magnetic_order": "none"}, "notes_on_the_results": {"notes": ["Charges from +3 to −3 were calculated, in a supercell of 54 atoms whose images lie 12.0 Å apart. There, at one mean-value k-point, away from Γ, VASP relaxed 18 defect structures with PBEsol, and then, with r²SCAN, the best at each charge that the defect held. A relaxation stops, often at its first step in the second functional, once it is predicted to gain under 4 meV more in the first or 8 meV in the second, and that gain is counted. One that runs out of steps may have up to 50 meV left. The size correction (after Kumagai and Oba) uses a static permittivity of 13.6.", "Aligned by the mean electrostatic potential, HSE06's valence-band top lies 0.16 eV below r²SCAN's, and its conduction-band bottom 0.25 eV above r²SCAN's, whose gap is 0.94 eV with the supercell's settings. Unless it is said below, a deep level stays put while those edges move, so its depth changes by that edge's shift.", "With r²SCAN, VASP also relaxed the states that are stable or nearly so in a larger supercell, of 128 atoms whose images lie 16.0 Å apart, and corrected them likewise. That changed their energies by −0.01 eV at +1. The results include those changes, while the structures and any other state's energy are the first cell's. Counting from the valence-band top, the first cell alone gave (+1/0) shallow, under 0.01 eV from the conduction-band bottom by a hydrogen-like model.", "The level (+1/0) is shallow: no deeper state of its electron was found by a search that began in PBEsol, and a hydrogen-like model with a calculated band mass of 0.072 free-electron masses binds it by under 0.01 eV.", "At a charge of +1, it has 4 Ga at 2.60 Å and 6 As at 2.87 to 2.89 Å.", "With the Fermi level at the valence-band top, the formation energy is 5.82 eV at a charge of −1, 8.38 eV at −2 and 10.92 eV at −3. By these runs those charges are never stable, and in a larger cell the defect may not keep them.", "The functionals r²SCAN, HSE06 and DD-RSH-CAM agree that this defect can turn positive (a donor level), and that it is stable at a charge of +1 and 0. A level counts here however deep it is, and needn't dope the crystal. The one level that can be compared is (+1/0): r²SCAN, HSE06 and DD-RSH-CAM make it shallow by the same hydrogen-like model, and differ by under 1% of the gap. These results aren't independent: each hybrid starts from r²SCAN's structures and spins and tries no other charge, and r²SCAN takes HSE06's band edges.", "Across a series of dopants between the atoms in this crystal, r²SCAN, HSE06 and DD-RSH-CAM mostly agree on the trend of the levels that all three give as values. Among 16 dopants, 66 pairs of those levels have the same charges and lie at least 5% of the gap apart in some functional, and all three put 65 of these pairs in the same order. That leaves out any level that one of them doesn't settle, on which they may agree less. On whether a dopant can turn positive, negative, both or neither anywhere in the gap, they agree for 18 of the 18 whose stable charges all three give.", "The remaining notes are on the crystal's structure and ground state.", "At its size, the gap in r²SCAN is typically 20 to 40% too narrow, by our tests, and can be under half the real one."]}, "run_times": {"this_property": ["Our DFT code, r²SCAN single point (2 atoms, 6×6×6 k-mesh): 3 s on 4 vCPUs (AMD EPYC).", "Our DFT code, HSE06 single point with band energies (2 atoms, 7×7×7 k-mesh, bands at 1 k-point): 8 s on 16 vCPUs (AMD EPYC).", "Our DFT code, r²SCAN single point with band energies (2 atoms, 7×7×7 k-mesh, bands at 4 k-points): 4 s on 4 vCPUs (AMD EPYC).", "Our DFT code, r²SCAN DFPT Γ-point phonons, permittivity and Born charges with their ground state (2 atoms, 8×8×8 k-mesh, further k-points of its own for the field's response): 16 s on 4 vCPUs (Intel Xeon).", "pydefect, finite-size charge corrections, 23 runs: 2 to 3 s each on 4 vCPUs, summing to 57 s.", "Its runs, timed or not, include those on the perfect crystal, and any on an element, but not those behind its hull of competing phases."]}}